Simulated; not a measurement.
{"series": "Cu(cyclo[CH2CH2CHCHCH2CHCHCH])(hfac)* (hfac is hexafluoroacetylacetonate, C5HO2F6), on the clean faces of conductors", "what_changes": "the face", "about": "These values are gathered from the members' own records, and the series may have further members that aren't given here. A pair of members is compared in the methods that have both. The methods disagree on it if two put it in opposite orders, each by more than any stated margin, and it's otherwise too close to tell if one is within that margin. Signs are counted likewise. A percentage is null where the mean size is within the margin. Agreement between methods doesn't show that they're right.", "quantities": [{"quantity": "the energy of Cu(solid) + 13 CH4(g) + 2 H2O(g) + 6 HF(g) → Cu(cyclo[CH2CH2CHCHCH2CHCHCH])(hfac)* + 25 H2(g), in eV", "methods_and_checks": ["Plane-wave PAW DFT. rev-vdW-DF2 made the structures and vibrations, from starts that learned potentials proposed, and r²SCAN+rVV10, optB88-vdW and RPBE are single points on those structures. optB88-vdW is close kin to rev-vdW-DF2, so their agreement shows little, and RPBE has no dispersion, so it binds large fragments too weakly. A star marks what is adsorbed. Each fragment is alone in its cell on a clean face, where a film that grows is crowded and rough. Energies are electronic, with no zero-point energy unless they say so. Against 9 binding energies of H, O and small molecules on Ru, Rh and Ir, derived from measurements, the mean absolute error was 0.33 eV (29% of the mean size) in rev-vdW-DF2, 0.49 (43%) in r²SCAN+rVV10, 0.33 (29%) in optB88-vdW and 0.29 (25%) in RPBE. In rev-vdW-DF2, all of them were too strong. RPBE's error is mostly that of NH₃ and two alkanes, which it binds too weakly or not at all. In rev-vdW-DF2, 7 differences between them of over 0.2 eV (0.61 on average) were 25% off, and 100% had the right sign. So rev-vdW-DF2 missed our pass mark (0.2 eV and 25%, with differences under 50% off and 85% right in sign). Trends between faces are barely tested. No measured case had a halogen, a precursor or a large ligand, or was on Mo or a compound. In all 26 whole reactions that were checked against tabulated enthalpies (of metal halides, carbonyls and RuO₄), all four methods put the way from the gaseous precursor to the film too far uphill, by a mean 1.6 to 1.9 eV a molecule (47% to 57% of the mean size). Their spread doesn't show this error, and how it's shared among the steps is unknown."], "members": [{"member": "Cu(111)", "note": "In DFT 1 of its 4 starts didn't stay whole, and the lowest of those became Cu(hfac)* + cyclo[CH2CH2CHCHCH2CHCHCH]*, so this minimum may be a high and short-lived one, whose energy is no guide to how strongly the face binds it.", "rev-vdW-DF2": 17.56, "r²SCAN+rVV10": 18.78, "optB88-vdW": 16.88, "RPBE": 22.95}, {"member": "η₂-CuAl(001)", "rev-vdW-DF2": 14.58, "r²SCAN+rVV10": 16.16, "optB88-vdW": 13.79, "RPBE": 20.03}, {"member": "θ-CuAl₂(001)", "note": "It has a pose 0.33 eV lower in rev-vdW-DF2 that counts as broken, though its Cu–O distance is only 2.41 Å, so its energy depends on where a bond is taken to end. In DFT 1 of its 5 starts didn't stay whole, and the lowest of those became Cu(cyclo[CH2CH2CHCHCH2CHCHCH])* + hfac*, so this minimum may be a high and short-lived one, whose energy is no guide to how strongly the face binds it.", "rev-vdW-DF2": 14.85, "r²SCAN+rVV10": 16.53, "optB88-vdW": 14.15, "RPBE": 20.1}, {"member": "θ-CuAl₂(101)", "rev-vdW-DF2": 15.88, "r²SCAN+rVV10": 17.27, "optB88-vdW": 15.23, "RPBE": 21.27}], "agreement": {"margin": 0.05, "all methods but RPBE": {"on_each_member's_sign": {"agree": 4, "disagree": 0}, "on_each_pair's_order": {"agree": 6, "disagree": 0}}, "all methods": {"on_each_member's_sign": {"agree": 4, "disagree": 0}, "on_each_pair's_order": {"agree": 6, "disagree": 0}}, "r²SCAN+rVV10 against rev-vdW-DF2": {"on_each_member's_sign": {"agree": 4, "disagree": 0}, "on_each_pair's_order": {"agree": 6, "disagree": 0}, "mean_difference": 1.47, "mean_absolute_difference_as_percent_of_the_mean_size": 9.3, "mean_absolute_difference_in_changes_between_members_as_percent_of_their_mean_size": 15.7}, "optB88-vdW against rev-vdW-DF2": {"on_each_member's_sign": {"agree": 4, "disagree": 0}, "on_each_pair's_order": {"agree": 6, "disagree": 0}, "mean_difference": -0.705, "mean_absolute_difference_as_percent_of_the_mean_size": 4.5, "mean_absolute_difference_in_changes_between_members_as_percent_of_their_mean_size": 4.4}, "RPBE against rev-vdW-DF2": {"on_each_member's_sign": {"agree": 4, "disagree": 0}, "on_each_pair's_order": {"agree": 6, "disagree": 0}, "mean_difference": 5.37, "mean_absolute_difference_as_percent_of_the_mean_size": 34.2, "mean_absolute_difference_in_changes_between_members_as_percent_of_their_mean_size": 6.0}}}]}